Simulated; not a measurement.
{"formula": "C7H3AgN2O2S", "space_group": "P2_1/c", "property": "refractive index and optical absorption", "method": {"name": "r²SCAN+rVV10 by independent particles, moved to HSE06's gap, without excitons, local fields, phonons or spin–orbit coupling", "program": "dft", "known_error": "In our tests on 54 crystals with direct gaps over 1.2 eV, it missed the refractive index measured below the gap by 3% on average, while Abbe numbers were about a quarter too high, and absorption near the edge was often only half the measured."}, "notes": ["Local fields, which are strong in a molecule or a molecular ion, would lower the index most along its bonds, and can halve the birefringence, though they hardly changed a carbonate's.", "The onsets share the error of HSE06's gap. In our tests on 80 compounds of Cu or Ag, HSE06 missed the measured gap by 0.35 eV on average, and was usually too narrow.", "Coordinates of k are in the reciprocal axes of the conventional cell.", "The remaining notes are on the crystal's structure and ground state.", "r²SCAN+rVV10 puts Cu's and Ag's filled d levels too high, so such a compound's gap is typically 0.6 to 1.1 eV too narrow, and can close."], "values": {"refractive_index_at_long_wavelengths": 2.01, "electronic_permittivity": 4.02, "refractive_index_at_589_nm": 2.09, "refractive_index_at_589_nm_by_polarisation": {"at 40° from c": 1.66, "at 33° from a": 2.25, "along b": 2.3}, "birefringence_at_long_wavelengths": 0.557, "birefringence_at_589_nm": 0.635, "abbe_number": 15, "onset_of_direct_absorption_at_1_per_μm_eV": 3.15, "onset_above_band_gap_eV": 0.16, "onset_of_direct_absorption_at_10_per_μm_eV": 3.85, "direct_absorption_at_589_nm_per_μm": 0, "efficiency_of_an_ideal_solar_cell_0.5_μm_thick_by_direct_absorption_percent": 3.0}, "structure": {"cell": {"a": 5.607, "b": 14.731, "c": 8.632, "beta": 96.2}, "sites": [["Ag", "4e", 0.2255, 0.0451, 0.0537], ["C", "4e", 0.1556, 0.5988, 0.2718], ["C", "4e", 0.3126, 0.2173, 0.4971], ["C", "4e", 0.3211, 0.125, 0.4732], ["C", "4e", 0.3386, 0.6398, 0.1799], ["C", "4e", 0.3476, 0.7338, 0.1574], ["C", "4e", 0.4779, 0.2282, 0.929], ["C", "4e", 0.5086, 0.5874, 0.1162], ["O", "4e", 0.0258, 0.6539, 0.3374], ["O", "4e", 0.1422, 0.5137, 0.2797], ["N", "4e", 0.3428, 0.6009, 0.6341], ["N", "4e", 0.4899, 0.1357, 0.9375], ["H", "4e", 0.1833, 0.2487, 0.5649], ["H", "4e", 0.196, 0.0808, 0.5242], ["H", "4e", 0.5046, 0.5149, 0.1368], ["S", "4e", 0.1793, 0.6801, 0.7201]], "relaxed_in": "r²SCAN+rVV10", "starting_structure": "a measured one from the Crystallography Open Database"}, "ground_state": {"method": "r²SCAN+rVV10", "program": "dft", "energy_above_hull_meV_per_atom": 300, "magnetic_order": "none"}, "notes_on_the_results": {"notes": ["Every transition is moved up by 1.14 eV, which makes the least direct gap 3.03 eV, as in HSE06. The band gap in HSE06 is 2.99 eV, and without phonons nothing is absorbed between the two.", "The transition across r²SCAN+rVV10's least direct gap, at a point near k = (0.04, 0, 0.08), is weak: its Kane energy 2|p|²/m is 0.02 eV, as a mean over polarisations. The first transition at that point whose mean Kane energy is 1 eV or more lies 1.79 eV higher.", "Some polarisation reaches 1 per μm at 3.06 eV, and at 3.39 eV all of them do, a spread of 0.33 eV. The first polarisation lies at 34° from a and the last at 30° from c, 80° apart. In between, the strongest absorption falls back to 2.0 per μm, at 3.34 eV.", "Up to 10 eV, the mean ε₂, smoothed by 0.1 eV, has 5 peaks, of which the lowest in energy and the most prominent are 4.1 at 4.8 eV, 3.4 at 5.7 eV, 4.1 at 6.5 eV and 2.7 at 7.7 eV.", "Sunlight (AM1.5G) offers 1.9 mA/cm² above the band gap of 2.99 eV, of which a film 500 nm thick on a mirror, with no reflection at its front, absorbs 1.2. With only the radiative loss of a perfect absorber with that gap, a film's efficiency would be 3.0%."]}, "run_times": {"this_property": ["HSE06 single point with band energies (64 atoms, 12 k-points, bands at 7 k-points): 44 s on 32 vCPUs (AMD EPYC).", "r²SCAN+rVV10 single point with independent-particle optics (64 atoms, 24 k-points, 320 bands, k·p interpolation between the k-points): 59 s on 16 vCPUs (AMD EPYC).", "r²SCAN+rVV10 single point with independent-particle optics (64 atoms, 24 k-points, 1 k-point for the optics, 85 empty bands): 47 s on 16 vCPUs (AMD EPYC).", "Together these used 52 vCPU-minutes."]}}